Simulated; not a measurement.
{"series": "dissociative adsorption, as the face changes (reaction: GaCl₃(g) → GaCl₂* + Cl*; crystal: GaAs; cover of the other sites: none)", "what_changes": "the face", "about": "These values are gathered from the members' own records, and the series may have further members that aren't given here. A pair of members is compared in the methods that have both. The methods disagree on it if two put it in opposite orders, each by more than any stated margin, and it's otherwise too close to tell if one is within that margin. Signs are counted likewise. A percentage is null where the mean size is within the margin. Agreement between methods doesn't show that they're right.", "quantities": [{"quantity": "the barrier from the lowest earlier minimum on the surface to the saddle, in eV", "methods_and_checks": ["Plane-wave PAW DFT on slabs in the DFT code, with no zero-point terms. A learned potential proposed the structures, r²SCAN+rVV10 converged them, and any other method is a single point on those. This sort of step missed our check against measurements. Against 3 measured activation energies of hydrides' and HCl's sticking on Si(001) and Ge(001), with zero-point terms added and the lowest of our mechanisms for each, r²SCAN+rVV10 was off by 0.33 eV on average (98% of their mean size), and too low in each. On the same structures the error was 0.26 eV (77%) in HSE06-D3(BJ), 0.21 eV (62%) in rev-vdW-DF2, 0.19 eV (57%) in RPBE. An apparent activation energy of sticking is only a rough measure of the saddle's energy from the gas. RPBE has no dispersion term, so can put a state that dispersion binds, as it does a large adsorbed molecule, far too high. The methods' agreement is therefore also counted without it."], "members": [{"member": "(001)-c(4×4)α, at the two atoms of one dimer (bare Ga and bare As)", "r²SCAN+rVV10": 0.41, "HSE06-D3(BJ)": 0.44, "rev-vdW-DF2": 0.37, "RPBE": 0.32}, {"member": "(001)-β2(2×4), at the two atoms of one dimer (bare As and bare As)", "note": "Its value was withheld."}, {"member": "(110), at two bonded surface atoms (bare Ga and bare As)", "r²SCAN+rVV10": 0.82, "HSE06-D3(BJ)": 0.79, "rev-vdW-DF2": 0.73, "RPBE": 0.6, "ωB97M-V": 0.78}, {"member": "(111)A-2×2, at two bonded surface atoms (bare Ga and bare As)", "note": "Its own record lists a doubt. In its lowest product a fragment is also bonded to a further atom of the surface, and other members may have missed such a form. Its reaction energy is for the product in which GaCl₂ goes to the Ga atom and Cl to the As atom, and its other values are for a path on which GaCl₂ goes to the As atom and Cl to the Ga atom.", "r²SCAN+rVV10": 0.12, "HSE06-D3(BJ)": 0.09, "rev-vdW-DF2": 0.13, "RPBE": 0.19, "ωB97M-V": 0.16}, {"member": "(111)B-2×2, at two atoms of one trimer (bare As and bare As)", "r²SCAN+rVV10": 1.27, "HSE06-D3(BJ)": 1.33, "rev-vdW-DF2": 1.04, "RPBE": 1.19}], "agreement": {"margin": 0.03, "all methods but RPBE": {"on_each_member's_sign": {"agree": 4, "disagree": 0}, "on_each_pair's_order": {"agree": 6, "disagree": 0}}, "all methods": {"on_each_member's_sign": {"agree": 4, "disagree": 0}, "on_each_pair's_order": {"agree": 6, "disagree": 0}}, "HSE06-D3(BJ) against r²SCAN+rVV10": {"on_each_member's_sign": {"agree": 4, "disagree": 0}, "on_each_pair's_order": {"agree": 6, "disagree": 0}, "mean_difference": 0.0075, "mean_absolute_difference_as_percent_of_the_mean_size": 5.7, "mean_absolute_difference_in_changes_between_members_as_percent_of_their_mean_size": 8.5}, "rev-vdW-DF2 against r²SCAN+rVV10": {"on_each_member's_sign": {"agree": 4, "disagree": 0}, "on_each_pair's_order": {"agree": 6, "disagree": 0}, "mean_difference": -0.0875, "mean_absolute_difference_as_percent_of_the_mean_size": 14.1, "mean_absolute_difference_in_changes_between_members_as_percent_of_their_mean_size": 19.9}, "ωB97M-V against r²SCAN+rVV10": {"on_each_member's_sign": {"agree": 2, "disagree": 0}, "on_each_pair's_order": {"agree": 1, "disagree": 0}, "mean_difference": 0.0, "mean_absolute_difference_as_percent_of_the_mean_size": 8.5, "mean_absolute_difference_in_changes_between_members_as_percent_of_their_mean_size": 11.4}, "RPBE against r²SCAN+rVV10": {"on_each_member's_sign": {"agree": 4, "disagree": 0}, "on_each_pair's_order": {"agree": 6, "disagree": 0}, "mean_difference": -0.08, "mean_absolute_difference_as_percent_of_the_mean_size": 17.6, "mean_absolute_difference_in_changes_between_members_as_percent_of_their_mean_size": 22.8}}}, {"quantity": "the largest rise on the whole way from the reactants to the products, any desorption included, in eV", "methods_and_checks": ["Plane-wave PAW DFT on slabs in the DFT code, with no zero-point terms. A learned potential proposed the structures, r²SCAN+rVV10 converged them, and any other method is a single point on those. This sort of step missed our check against measurements. Against 3 measured activation energies of hydrides' and HCl's sticking on Si(001) and Ge(001), with zero-point terms added and the lowest of our mechanisms for each, r²SCAN+rVV10 was off by 0.33 eV on average (98% of their mean size), and too low in each. On the same structures the error was 0.26 eV (77%) in HSE06-D3(BJ), 0.21 eV (62%) in rev-vdW-DF2, 0.19 eV (57%) in RPBE. An apparent activation energy of sticking is only a rough measure of the saddle's energy from the gas. RPBE has no dispersion term, so can put a state that dispersion binds, as it does a large adsorbed molecule, far too high. The methods' agreement is therefore also counted without it."], "members": [{"member": "(001)-c(4×4)α, at the two atoms of one dimer (bare Ga and bare As)", "r²SCAN+rVV10": 0.41, "HSE06-D3(BJ)": 0.44, "rev-vdW-DF2": 0.37, "RPBE": 0.32}, {"member": "(001)-β2(2×4), at the two atoms of one dimer (bare As and bare As)", "note": "Its value was withheld."}, {"member": "(110), at two bonded surface atoms (bare Ga and bare As)", "r²SCAN+rVV10": 0.82, "HSE06-D3(BJ)": 0.79, "rev-vdW-DF2": 0.73, "RPBE": 0.6, "ωB97M-V": 0.78}, {"member": "(111)A-2×2, at two bonded surface atoms (bare Ga and bare As)", "note": "Its own record lists a doubt. In its lowest product a fragment is also bonded to a further atom of the surface, and other members may have missed such a form. Its reaction energy is for the product in which GaCl₂ goes to the Ga atom and Cl to the As atom, and its other values are for a path on which GaCl₂ goes to the As atom and Cl to the Ga atom.", "r²SCAN+rVV10": 0.12, "HSE06-D3(BJ)": 0.09, "rev-vdW-DF2": 0.13, "RPBE": 0.19, "ωB97M-V": 0.16}, {"member": "(111)B-2×2, at two atoms of one trimer (bare As and bare As)", "r²SCAN+rVV10": 1.27, "HSE06-D3(BJ)": 1.33, "rev-vdW-DF2": 1.04, "RPBE": 1.19}], "agreement": {"margin": 0.03, "all methods but RPBE": {"on_each_member's_sign": {"agree": 4, "disagree": 0}, "on_each_pair's_order": {"agree": 6, "disagree": 0}}, "all methods": {"on_each_member's_sign": {"agree": 4, "disagree": 0}, "on_each_pair's_order": {"agree": 6, "disagree": 0}}, "HSE06-D3(BJ) against r²SCAN+rVV10": {"on_each_member's_sign": {"agree": 4, "disagree": 0}, "on_each_pair's_order": {"agree": 6, "disagree": 0}, "mean_difference": 0.0075, "mean_absolute_difference_as_percent_of_the_mean_size": 5.7, "mean_absolute_difference_in_changes_between_members_as_percent_of_their_mean_size": 8.5}, "rev-vdW-DF2 against r²SCAN+rVV10": {"on_each_member's_sign": {"agree": 4, "disagree": 0}, "on_each_pair's_order": {"agree": 6, "disagree": 0}, "mean_difference": -0.0875, "mean_absolute_difference_as_percent_of_the_mean_size": 14.1, "mean_absolute_difference_in_changes_between_members_as_percent_of_their_mean_size": 19.9}, "ωB97M-V against r²SCAN+rVV10": {"on_each_member's_sign": {"agree": 2, "disagree": 0}, "on_each_pair's_order": {"agree": 1, "disagree": 0}, "mean_difference": 0.0, "mean_absolute_difference_as_percent_of_the_mean_size": 8.5, "mean_absolute_difference_in_changes_between_members_as_percent_of_their_mean_size": 11.4}, "RPBE against r²SCAN+rVV10": {"on_each_member's_sign": {"agree": 4, "disagree": 0}, "on_each_pair's_order": {"agree": 6, "disagree": 0}, "mean_difference": -0.08, "mean_absolute_difference_as_percent_of_the_mean_size": 17.6, "mean_absolute_difference_in_changes_between_members_as_percent_of_their_mean_size": 22.8}}}, {"quantity": "the saddle's energy from the gas, in eV", "methods_and_checks": ["Plane-wave PAW DFT on slabs in the DFT code, with no zero-point terms. A learned potential proposed the structures, r²SCAN+rVV10 converged them, and any other method is a single point on those. This sort of step missed our check against measurements. Against 3 measured activation energies of hydrides' and HCl's sticking on Si(001) and Ge(001), with zero-point terms added and the lowest of our mechanisms for each, r²SCAN+rVV10 was off by 0.33 eV on average (98% of their mean size), and too low in each. On the same structures the error was 0.26 eV (77%) in HSE06-D3(BJ), 0.21 eV (62%) in rev-vdW-DF2, 0.19 eV (57%) in RPBE. An apparent activation energy of sticking is only a rough measure of the saddle's energy from the gas. RPBE has no dispersion term, so can put a state that dispersion binds, as it does a large adsorbed molecule, far too high. The methods' agreement is therefore also counted without it."], "members": [{"member": "(001)-c(4×4)α, at the two atoms of one dimer (bare Ga and bare As)", "r²SCAN+rVV10": -1.01, "HSE06-D3(BJ)": -1.16, "rev-vdW-DF2": -0.87, "RPBE": -0.01}, {"member": "(001)-β2(2×4), at the two atoms of one dimer (bare As and bare As)", "note": "Its value was withheld."}, {"member": "(110), at two bonded surface atoms (bare Ga and bare As)", "r²SCAN+rVV10": -1.45, "HSE06-D3(BJ)": -1.7, "rev-vdW-DF2": -1.27, "RPBE": -0.37, "ωB97M-V": -1.49}, {"member": "(111)A-2×2, at two bonded surface atoms (bare Ga and bare As)", "note": "Its own record lists a doubt. In its lowest product a fragment is also bonded to a further atom of the surface, and other members may have missed such a form. Its reaction energy is for the product in which GaCl₂ goes to the Ga atom and Cl to the As atom, and its other values are for a path on which GaCl₂ goes to the As atom and Cl to the Ga atom.", "r²SCAN+rVV10": -1.7, "HSE06-D3(BJ)": -1.93, "rev-vdW-DF2": -1.39, "RPBE": -0.41, "ωB97M-V": -1.66}, {"member": "(111)B-2×2, at two atoms of one trimer (bare As and bare As)", "r²SCAN+rVV10": 0.38, "HSE06-D3(BJ)": 0.21, "rev-vdW-DF2": 0.27, "RPBE": 1.22}], "agreement": {"margin": 0.03, "all methods but RPBE": {"on_each_member's_sign": {"agree": 4, "disagree": 0}, "on_each_pair's_order": {"agree": 6, "disagree": 0}}, "all methods": {"on_each_member's_sign": {"agree": 3, "disagree": 0, "too_close_to_tell": 1}, "on_each_pair's_order": {"agree": 6, "disagree": 0}}, "HSE06-D3(BJ) against r²SCAN+rVV10": {"on_each_member's_sign": {"agree": 4, "disagree": 0}, "on_each_pair's_order": {"agree": 6, "disagree": 0}, "mean_difference": -0.2, "mean_absolute_difference_as_percent_of_the_mean_size": 17.6, "mean_absolute_difference_in_changes_between_members_as_percent_of_their_mean_size": 5.4}, "rev-vdW-DF2 against r²SCAN+rVV10": {"on_each_member's_sign": {"agree": 4, "disagree": 0}, "on_each_pair's_order": {"agree": 6, "disagree": 0}, "mean_difference": 0.13, "mean_absolute_difference_as_percent_of_the_mean_size": 16.3, "mean_absolute_difference_in_changes_between_members_as_percent_of_their_mean_size": 19.5}, "ωB97M-V against r²SCAN+rVV10": {"on_each_member's_sign": {"agree": 2, "disagree": 0}, "on_each_pair's_order": {"agree": 1, "disagree": 0}, "mean_difference": 0.0, "mean_absolute_difference_as_percent_of_the_mean_size": 2.5, "mean_absolute_difference_in_changes_between_members_as_percent_of_their_mean_size": 32.0}, "RPBE against r²SCAN+rVV10": {"on_each_member's_sign": {"agree": 3, "disagree": 0, "too_close_to_tell": 1}, "on_each_pair's_order": {"agree": 6, "disagree": 0}, "mean_difference": 1.05, "mean_absolute_difference_as_percent_of_the_mean_size": 92.7, "mean_absolute_difference_in_changes_between_members_as_percent_of_their_mean_size": 21.4}}}, {"quantity": "the adsorption energy, in eV", "methods_and_checks": ["Plane-wave PAW DFT on slabs in the DFT code, with no zero-point terms. A learned potential proposed the structures, r²SCAN+rVV10 converged them, and any other method is a single point on those. This sort of step missed our check against measurements. Against 3 measured activation energies of hydrides' and HCl's sticking on Si(001) and Ge(001), with zero-point terms added and the lowest of our mechanisms for each, r²SCAN+rVV10 was off by 0.33 eV on average (98% of their mean size), and too low in each. On the same structures the error was 0.26 eV (77%) in HSE06-D3(BJ), 0.21 eV (62%) in rev-vdW-DF2, 0.19 eV (57%) in RPBE. An apparent activation energy of sticking is only a rough measure of the saddle's energy from the gas. RPBE has no dispersion term, so can put a state that dispersion binds, as it does a large adsorbed molecule, far too high. The methods' agreement is therefore also counted without it."], "members": [{"member": "(001)-c(4×4)α, at the two atoms of one dimer (bare Ga and bare As)", "r²SCAN+rVV10": -1.41, "HSE06-D3(BJ)": -1.59, "rev-vdW-DF2": -1.24, "RPBE": -0.33}, {"member": "(001)-β2(2×4), at the two atoms of one dimer (bare As and bare As)", "r²SCAN+rVV10": -1.65, "HSE06-D3(BJ)": -1.85, "rev-vdW-DF2": -1.41, "RPBE": -0.67, "ωB97M-V": -1.68}, {"member": "(110), at two bonded surface atoms (bare Ga and bare As)", "r²SCAN+rVV10": -2.27, "HSE06-D3(BJ)": -2.49, "rev-vdW-DF2": -2.0, "RPBE": -0.97, "ωB97M-V": -2.27}, {"member": "(111)A-2×2, at two bonded surface atoms (bare Ga and bare As)", "note": "Its own record lists a doubt. In its lowest product a fragment is also bonded to a further atom of the surface, and other members may have missed such a form. Its reaction energy is for the product in which GaCl₂ goes to the Ga atom and Cl to the As atom, and its other values are for a path on which GaCl₂ goes to the As atom and Cl to the Ga atom.", "r²SCAN+rVV10": -1.82, "HSE06-D3(BJ)": -2.02, "rev-vdW-DF2": -1.52, "RPBE": -0.6, "ωB97M-V": -1.82}, {"member": "(111)B-2×2, at two atoms of one trimer (bare As and bare As)", "r²SCAN+rVV10": -0.89, "HSE06-D3(BJ)": -1.12, "rev-vdW-DF2": -0.78, "RPBE": 0.03}], "agreement": {"margin": 0.03, "all methods but RPBE": {"on_each_member's_sign": {"agree": 5, "disagree": 0}, "on_each_pair's_order": {"agree": 10, "disagree": 0}}, "all methods": {"on_each_member's_sign": {"agree": 4, "disagree": 0, "too_close_to_tell": 1}, "on_each_pair's_order": {"agree": 9, "disagree": 1}}, "HSE06-D3(BJ) against r²SCAN+rVV10": {"on_each_member's_sign": {"agree": 5, "disagree": 0}, "on_each_pair's_order": {"agree": 10, "disagree": 0}, "mean_difference": -0.206, "mean_absolute_difference_as_percent_of_the_mean_size": 12.8, "mean_absolute_difference_in_changes_between_members_as_percent_of_their_mean_size": 3.8}, "rev-vdW-DF2 against r²SCAN+rVV10": {"on_each_member's_sign": {"agree": 5, "disagree": 0}, "on_each_pair's_order": {"agree": 10, "disagree": 0}, "mean_difference": 0.218, "mean_absolute_difference_as_percent_of_the_mean_size": 13.6, "mean_absolute_difference_in_changes_between_members_as_percent_of_their_mean_size": 15.1}, "ωB97M-V against r²SCAN+rVV10": {"on_each_member's_sign": {"agree": 3, "disagree": 0}, "on_each_pair's_order": {"agree": 3, "disagree": 0}, "mean_difference": -0.01, "mean_absolute_difference_as_percent_of_the_mean_size": 0.5, "mean_absolute_difference_in_changes_between_members_as_percent_of_their_mean_size": 4.8}, "RPBE against r²SCAN+rVV10": {"on_each_member's_sign": {"agree": 4, "disagree": 0, "too_close_to_tell": 1}, "on_each_pair's_order": {"agree": 9, "disagree": 1}, "mean_difference": 1.1, "mean_absolute_difference_as_percent_of_the_mean_size": 68.4, "mean_absolute_difference_in_changes_between_members_as_percent_of_their_mean_size": 31.5}}}, {"quantity": "the reaction energy, in eV", "methods_and_checks": ["Plane-wave PAW DFT on slabs in the DFT code, with no zero-point terms. A learned potential proposed the structures, r²SCAN+rVV10 converged them, and any other method is a single point on those. This sort of step missed our check against measurements. Against 3 measured activation energies of hydrides' and HCl's sticking on Si(001) and Ge(001), with zero-point terms added and the lowest of our mechanisms for each, r²SCAN+rVV10 was off by 0.33 eV on average (98% of their mean size), and too low in each. On the same structures the error was 0.26 eV (77%) in HSE06-D3(BJ), 0.21 eV (62%) in rev-vdW-DF2, 0.19 eV (57%) in RPBE. An apparent activation energy of sticking is only a rough measure of the saddle's energy from the gas. RPBE has no dispersion term, so can put a state that dispersion binds, as it does a large adsorbed molecule, far too high. The methods' agreement is therefore also counted without it."], "members": [{"member": "(001)-c(4×4)α, at the two atoms of one dimer (bare Ga and bare As)", "r²SCAN+rVV10": -1.09, "HSE06-D3(BJ)": -1.27, "rev-vdW-DF2": -0.93, "RPBE": -0.12}, {"member": "(001)-β2(2×4), at the two atoms of one dimer (bare As and bare As)", "r²SCAN+rVV10": -0.82, "HSE06-D3(BJ)": -1.07, "rev-vdW-DF2": -0.7, "RPBE": 0.24, "ωB97M-V": -0.87}, {"member": "(110), at two bonded surface atoms (bare Ga and bare As)", "r²SCAN+rVV10": -1.75, "HSE06-D3(BJ)": -2.03, "rev-vdW-DF2": -1.56, "RPBE": -0.4, "ωB97M-V": -1.82}, {"member": "(111)A-2×2, at two bonded surface atoms (bare Ga and bare As)", "note": "Its own record says why its value may be off, so it's left out here."}, {"member": "(111)B-2×2, at two atoms of one trimer (bare As and bare As)", "r²SCAN+rVV10": -0.35, "HSE06-D3(BJ)": -0.64, "rev-vdW-DF2": -0.35, "RPBE": 0.53}], "agreement": {"margin": 0.03, "all methods but RPBE": {"on_each_member's_sign": {"agree": 4, "disagree": 0}, "on_each_pair's_order": {"agree": 6, "disagree": 0}}, "all methods": {"on_each_member's_sign": {"agree": 2, "disagree": 2}, "on_each_pair's_order": {"agree": 6, "disagree": 0}}, "HSE06-D3(BJ) against r²SCAN+rVV10": {"on_each_member's_sign": {"agree": 4, "disagree": 0}, "on_each_pair's_order": {"agree": 6, "disagree": 0}, "mean_difference": -0.25, "mean_absolute_difference_as_percent_of_the_mean_size": 24.9, "mean_absolute_difference_in_changes_between_members_as_percent_of_their_mean_size": 8.1}, "rev-vdW-DF2 against r²SCAN+rVV10": {"on_each_member's_sign": {"agree": 4, "disagree": 0}, "on_each_pair's_order": {"agree": 6, "disagree": 0}, "mean_difference": 0.117, "mean_absolute_difference_as_percent_of_the_mean_size": 11.7, "mean_absolute_difference_in_changes_between_members_as_percent_of_their_mean_size": 13.6}, "ωB97M-V against r²SCAN+rVV10": {"on_each_member's_sign": {"agree": 2, "disagree": 0}, "on_each_pair's_order": {"agree": 1, "disagree": 0}, "mean_difference": -0.06, "mean_absolute_difference_as_percent_of_the_mean_size": 4.7, "mean_absolute_difference_in_changes_between_members_as_percent_of_their_mean_size": 2.2}, "RPBE against r²SCAN+rVV10": {"on_each_member's_sign": {"agree": 2, "disagree": 2}, "on_each_pair's_order": {"agree": 6, "disagree": 0}, "mean_difference": 1.06, "mean_absolute_difference_as_percent_of_the_mean_size": 106.2, "mean_absolute_difference_in_changes_between_members_as_percent_of_their_mean_size": 33.6}}}]}